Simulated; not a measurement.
{"formula": "HfRu2IrB", "space_group": "P4/mmm", "property": "relaxed structure and formation energy", "method": {"name": "r²SCAN", "program": "dft", "known_error": "On alloys and other crystals with few anions or none in our tests, it missed measured formation enthalpies by 0.05 eV per atom and volumes by 1.5% on average. Its competing phases and elements may have used any of our builds. Put on one zero, their energies agreed within 0.13 meV per atom in nine of ten, but about one magnetic run in fifty ended in another state."}, "notes": ["A learned potential took the relaxation's first steps, and DFT finished it. No distortion of lower symmetry was looked for, except any that an order of spins or orbitals brings, so the crystal may be unstable against one.", "The values with spin–orbit coupling rest on a further run, with no atom moved. All the others leave it out.", "The hull is built from a list of measured and predicted phases of these elements, in the same method. Most of those were relaxed by a learned potential and then loosely by DFT, which in a few left the potential's cell as it was.", "In our tests the cohesive energies of 22 transition metals missed by 0.4 eV per atom on average, and a compound carries its elements' errors in proportion.", "The states at the Fermi level are averaged over about 0.1 eV.", "Our list of phases has no other structure of this formula, so none was compared."], "values": {"formation_energy_eV_per_atom": -0.654, "energy_above_hull_meV_per_atom": 4, "cohesive_energy_eV_per_atom": 7.11, "band_gap_eV": 0.0, "states_at_fermi_level_per_eV_per_atom": 0.26, "unenhanced_sommerfeld_coefficient_mJ_per_K2_per_mol_of_atoms": 0.62, "density_g_per_cm3": 14.09, "volume_Å3_per_atom": 13.75, "magnetic_order": "none", "formation_energy_with_spin_orbit_eV_per_atom": -0.648, "band_gap_with_spin_orbit_eV": 0.0, "states_at_fermi_level_with_spin_orbit_per_eV_per_atom": 0.26, "dimensions_of_bonding": 3, "is_polar": false, "nearest_neighbours_Å": {"Ir–B": 2.04, "Ru–B": 2.06, "Hf–Ru": 2.89}, "neighbours": {"Hf": "8 Ru at 2.89 Å and 4 Ir at 2.91 Å [cuboctahedron]", "Ru": "2 B at 2.06 Å (180° apart), 4 Hf at 2.89 Å, 4 Ir at 2.89 Å and 4 Ru at 2.91 Å", "Ir": "2 B at 2.04 Å (180° apart), 8 Ru at 2.89 Å and 4 Hf at 2.91 Å", "B": "2 Ir at 2.04 Å and 4 Ru at 2.06 Å [BIr₂Ru₄ octahedron]"}, "lowest_mixture_of_other_formulas": [{"formula": "Hf2Ru5B4", "space_group": "Pbam", "share_of_atoms": 0.321, "formation_energy_eV_per_atom": -0.624, "structure_is_by_analogy": true}, {"formula": "Hf2Ir6B", "space_group": "Fm-3m", "share_of_atoms": 0.3, "formation_energy_eV_per_atom": -0.918, "structure_is_by_analogy": true}, {"formula": "Hf3Ru5B2", "space_group": "P4/mbm", "share_of_atoms": 0.25, "formation_energy_eV_per_atom": -0.73, "structure_is_by_analogy": true}, {"formula": "Ru", "share_of_atoms": 0.129}], "energy_above_that_mixture_meV_per_atom": 4}, "structure": {"cell": {"a": 4.11, "c": 4.07}, "sites": [["Hf", "1a", 0, 0, 0], ["Ru", "2e", 0, 0.5, 0.5], ["Ir", "1c", 0.5, 0.5, 0], ["B", "1d", 0.5, 0.5, 0.5]], "relaxed_in": "r²SCAN", "before_relaxation": {"source": "a calculated one from the Alexandria database", "space_group": "P4/mmm", "cell": {"a": 4.138, "c": 4.102}, "sites": [["Hf", "1a", 0, 0, 0], ["Ru", "2e", 0, 0.5, 0.5], ["Ir", "1c", 0.5, 0.5, 0], ["B", "1d", 0.5, 0.5, 0.5]]}}, "notes_on_the_results": {"notes": ["The formation energy is relative to hcp Hf, hcp Ru, fcc Ir and α-rhombohedral B.", "No lower state came from starting with parallel spins.", "Its electrons could fill whole bands, but these overlap the next by at least 1.86 eV."]}, "run_times": {"relaxation_and_ground_state": ["The learned potential PET-MAD, first guess at the structure, which DFT may not use (5 atoms): 11 s on 4 vCPUs (AMD EPYC).", "r²SCAN single point, 5 runs (5 atoms): from 7 s (432 k-points, light settings) to 11 s (1,296 k-points) on 4 vCPUs (AMD EPYC), summing to 46 s.", "r²SCAN relaxation (5 atoms, 588 k-points, 5 steps): 15 s on 4 vCPUs (AMD EPYC).", "r²SCAN single point with band energies (5 atoms, 640 k-points, bands at 283 k-points): 12 s on 4 vCPUs (AMD EPYC).", "r²SCAN single point with density of states (5 atoms, 250 k-points, 2,000-point k-mesh for the density of states): 14 s on 4 vCPUs (AMD EPYC).", "r²SCAN+SOC single point with density of states (5 atoms, 250 k-points, 2,000-point k-mesh for the density of states): 13 s on 16 vCPUs (AMD EPYC).", "Together these used 10 vCPU-minutes."]}}